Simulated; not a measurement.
{"formula": "CaZrTi2O7", "space_group": "P-1", "property": "band gap under pressure", "method": {"name": "r²SCAN, from cells of slightly less and more volume with the shape and atoms relaxed, at 0 K", "program": "dft", "known_error": "In our tests of r²SCAN on nine mostly stiff crystals without moments, the gap's dE/d ln V was on average 1.0 eV from the measured one and its dE/dP 7 meV per GPa, though a soft crystal's error per GPa can be many times that."}, "notes": ["The remaining notes are on the crystal's structure and ground state.", "In a wide-gap oxide of Ti, V, Nb, Ta, Mo or W, the gap in r²SCAN is typically 0 to 15% below the measured edge of absorption, by our tests."], "caution": "Some of these results are doubtful; see the notes after them.", "values": {"gap_slope_with_pressure_meV_per_GPa": null, "gap_slope_with_log_volume_eV": null, "least_direct_gap_slope_with_log_volume_eV": null, "hydrostatic_bulk_modulus_GPa": 172}, "structure": {"cell": {"a": 7.208, "b": 7.234, "c": 11.358, "alpha": 81.01, "beta": 80.86, "gamma": 60.6}, "sites": [["Ca", "2i", -0.0001, 0.2545, 0.4901], ["Ca", "2i", 0.2524, -0.0005, 0.9997], ["Zr", "2i", 0.2555, 0.4982, 0.9751], ["Zr", "2i", 0.4981, 0.2566, 0.4733], ["Ti", "2i", 0.0828, 0.9789, 0.753], ["Ti", "2i", 0.1275, 0.3758, 0.7458], ["Ti", "2i", 0.3575, 0.1349, 0.2479], ["Ti", "2i", 0.3736, 0.6297, 0.2516], ["O", "2i", 0.0395, 0.3806, 0.9174], ["O", "2i", 0.0672, 0.7218, 0.2857], ["O", "2i", 0.0778, 0.3386, 0.2821], ["O", "2i", 0.1098, 0.8281, 0.9014], ["O", "2i", 0.1628, 0.894, 0.6037], ["O", "2i", 0.21, 0.3766, 0.5709], ["O", "2i", 0.2447, 0.9454, 0.222], ["O", "2i", 0.2986, 0.0561, 0.7778], ["O", "2i", 0.3396, 0.4256, 0.7915], ["O", "2i", 0.3778, 0.6183, 0.0824], ["O", "2i", 0.3803, 0.2037, 0.0737], ["O", "2i", 0.3791, 0.6245, 0.4206], ["O", "2i", 0.3827, 0.0356, 0.4158], ["O", "2i", 0.4441, 0.3357, 0.2905]], "relaxed_in": "r²SCAN", "starting_structure": "a calculated one from the Materials Project"}, "ground_state": {"method": "r²SCAN", "program": "dft", "energy_above_hull_meV_per_atom": 0, "band_gap_eV": 3.43, "magnetic_order": "none"}, "notes_on_the_results": {"notes": ["With 2% less and more volume (steps of 0.02 in ln V), and the shape and atoms relaxed, the pressure changes by +3.67 and −3.21 GPa, which is a bulk modulus of 172 GPa. Each 1% of volume changes a by 0.41%, b by 0.36% and c by 0.21%, and the angles too.", "The r²SCAN gap changes by +49 meV when squeezed and by −27 meV when stretched. Those make no single slope. The squeezed side alone gives a dE/d ln V of −2.47 eV and the stretched side −1.36, and neither counts as a result.", "The least direct gap changes by +62 meV when squeezed and by −39 meV when stretched. Those make no single slope. The squeezed side alone gives a dE/d ln V of −3.12 eV and the stretched side −1.94, and neither counts as a result."]}, "run_times": {"this_property": ["r²SCAN relaxation in a fixed cell, 11 runs (44 atoms, 75 k-points): from 33 s (3 steps) to 4.1 min (6 steps) on 16 vCPUs, summing to 18 min.", "r²SCAN single point with band energies, 3 runs (44 atoms): from 22 s (18 k-points, bands at 54 k-points) to 47 s (24 k-points, bands at 55 k-points) on 16 vCPUs, summing to 94 s.", "Together these used 5.2 vCPU-hours."]}}